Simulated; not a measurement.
{"material": "amorphous SiO₂/largely crystalline HfO₂ with an oxide layer of Nd, at 3.6×10¹⁴ cations/cm²", "family": "thinner and thicker dipole layers between amorphous silica and largely crystalline hafnia", "design": {"dopant": "Nd", "codopant": null, "share": 50, "cations": 4}, "added_cations_1e14_per_cm2": {"Nd": 3.63}, "method": "Learned potentials made this structure. NEP89 quenched the two films, and PET-MAD relaxed them, and then, with every mass set to 25 u, melted the middle of the stack at 5000 K, held it at 3200 K for 4.5 ps, cooled it to 1400 K in 9 ps and then to 100 K, and relaxed it. r²SCAN in our DFT code at 500 eV (PAW, Γ point, dipole correction) then relaxed it for up to 12 steps, towards 0.12 eV/Å. Atoms tagged 0 stayed where the potentials put them, and those tagged 2 moved as one body. The undoped stacks' and crystalline oxides' values were calculated beforehand in our DFT code, with the same PAW files. A threshold shift is the vacuum step of a blank, which is the same stack with a layer of HfO₂, less this stack's. The learned potential is poor for open 4f shells, so it melted La in place of Nd, and only the DFT relaxation tells the two apart. There Nd is trivalent, with its 4f electrons held in the core, so their levels are left out of the gap. The blank's layer has as many cations as this one. What HSE06 adds to the blank is taken from a blank with eight. No cell was tested for whether bonds still join the silica to the hafnia.", "check_against_measurements": "At this dose the method failed its check. With La, Al and Y, mean shifts from the blank were 0.165 V off, where predicting no shift gives 0.166, though the three came out in the measured order. From the stack with no layer, which wasn't the check's zero, they were 0.05 V off. The measured values were interpolated or scaled from other doses, and the other elements and quantities are unchecked at this one. No measured shift was compared for Nd.", "limits": "There is no silicon channel, gate metal or fixed charge, and the layer was put at the interface by hand. The potentials have no explicit long-range electrostatics. PET-MAD's energies favour large dipoles more than r²SCAN's do, so it probably exaggerates differences between layers. The slab's free faces can set its gap. The melt's height is fixed by an assumed volume for each oxide, which the added thickness mostly repeats.", "note": "This is one small glass. Its step scatters from glass to glass by 0.6 to 1.2 V, depending on the layer, so only the mean of many is a prediction. A state's shares are as our DFT code divides it among the atoms, and another division would give other shares.", "caution": "Some of these results are doubtful; see the notes after them.", "zero_of_the_shifts": "The blank only adds HfO₂ to HfO₂, which should shift nothing, yet its vacuum step lies 0.21 ± 0.05 V from that of the stack with no layer, for an unknown cause. So the zero of these shifts is unsure by about that much, and those from the blank were mostly more negative than the measured ones.", "threshold_shift_of_all_cells_V": {"mean": -0.3, "standard_error": 0.073, "cells": 127, "mean_from_the_stack_with_no_layer": -0.086}, "r2SCAN": {"vacuum_step_hafnia_less_silica_eV": -0.256, "slab_gap_eV": 4.082, "highest_filled_state_shares": {"O": 0.94, "Si": 0.0, "Hf": 0.01, "Nd": 0.04}, "lowest_empty_state_shares": {"O": 0.65, "Si": 0.15, "Hf": 0.15, "Nd": 0.05}, "threshold_shift_V": -1.531, "largest_force_left_eV_per_angstrom": 0.079, "dopants": {"Nd": {"effective_coordination_number": 4.85, "oxygen_bond_angstrom": 2.352, "share_of_its_oxygens_on_Si": 0.56, "share_of_its_oxygens_on_Hf": 0.72}}, "Si_O_Si_bridges": 39, "oxygens_on_one_Si": 17, "O_O_bonds": 0}, "structure_from_the_learned_potentials": {"cell_angstrom": [10.5, 10.5, 28.0], "elements": "O O O O O Si Si O Si Si Si Si O O O O O O Si O O O Si O Si Si O Si Si O O O O O O Si O O O O Si O O O O Si Si Si O O O Si Si Si O O O O O O O Si O O O Si O O Si Si O O Hf O O O Hf Hf O O O O Hf O O Hf O O Hf O Hf O O O Hf O O O O O Hf Hf O O O O O O O Hf O O O O O O O Hf Hf Hf Hf O O O O O Hf O O Hf Hf O O Hf Hf O O Hf Hf O Hf Hf O O O Nd O O O Nd Nd O O Nd", "tags": "0001110111010010110000111011001110100011000101001010110000100111100011111221121121211121112222111222211222222112111211222111222222121121121112211111111111", "positions_angstrom": [[0.65, 7.372, 8.667], [7.923, 1.244, 8.895], [8.606, 9.774, 5.882], [1.347, 2.021, 13.917], [8.667, 7.59, 12.993], [6.234, 6.622, 9.766], [7.054, 9.508, 6.325], [6.948, 6.999, 11.113], [8.178, 2.822, 9.249], [8.547, 7.049, 11.52], [3.577, 5.791, 7.257], [4.262, 9.772, 14.565], [9.646, 9.429, 8.19], [1.666, 3.479, 5.33], [9.195, 7.972, 10.369], [0.365, 2.667, 7.429], [0.918, 4.458, 11.252], [3.096, 5.836, 11.404], [6.63, 6.561, 7.06], [2.725, 1.775, 6.952], [2.504, 6.864, 6.658], [7.392, 6.573, 8.505], [1.778, 3.371, 14.674], [0.488, 3.703, 15.627], [5.619, 3.671, 10.989], [6.426, 0.661, 8.633], [5.462, 0.411, 9.887], [9.837, 4.104, 11.378], [10.016, 9.482, 6.622], [9.395, 3.806, 5.558], [5.196, 1.149, 12.338], [9.498, 3.188, 10.081], [2.987, 0.477, 10.947], [0.58, 0.2, 6.439], [4.374, 2.739, 10.512], [1.262, 1.297, 7.442], [8.175, 3.65, 7.871], [7.003, 2.709, 5.631], [6.966, 3.239, 10.236], [4.719, 7.309, 9.73], [0.353, 3.848, 6.282], [1.536, 0.612, 8.87], [5.041, 6.431, 7.349], [0.392, 1.068, 11.323], [3.737, 4.37, 6.512], [6.966, 8.061, 18.207], [5.783, 1.675, 5.941], [3.136, 2.977, 5.947], [9.541, 3.381, 12.791], [4.432, 2.27, 5.214], [3.124, 3.367, 15.584], [7.929, 3.869, 6.284], [3.782, 5.963, 9.982], [1.469, 0.27, 10.441], [6.676, 9.743, 7.898], [6.801, 7.912, 6.155], [5.627, 1.62, 7.575], [6.175, 0.134, 5.499], [9.0, 5.495, 11.382], [0.434, 5.36, 6.899], [0.163, 8.031, 6.205], [10.339, 8.552, 9.414], [0.933, 9.231, 10.411], [5.727, 3.948, 12.531], [4.794, 5.947, 16.822], [0.928, 6.899, 7.111], [2.892, 5.455, 8.689], [7.207, 5.324, 6.174], [4.445, 1.139, 10.93], [1.762, 5.374, 12.28], [5.313, 5.115, 10.051], [3.656, 8.751, 15.678], [10.278, 2.498, 17.22], [1.705, 0.092, 20.774], [10.449, 8.197, 22.784], [6.921, 6.607, 18.933], [8.75, 10.36, 18.666], [3.452, 1.509, 21.257], [3.426, 9.361, 13.276], [10.445, 3.771, 18.634], [6.953, 0.139, 22.728], [1.706, 1.357, 17.091], [10.45, 6.757, 21.26], [8.281, 8.553, 17.366], [5.935, 9.834, 14.46], [8.897, 4.97, 18.628], [5.2, 7.872, 20.97], [5.463, 0.814, 17.18], [10.16, 1.362, 13.114], [8.678, 1.001, 17.033], [5.201, 9.345, 22.359], [8.712, 5.343, 20.774], [3.451, 0.139, 22.73], [8.698, 7.869, 20.972], [3.715, 1.878, 16.792], [3.518, 1.191, 19.01], [6.18, 2.752, 15.412], [6.947, 8.198, 22.786], [5.201, 2.623, 20.966], [6.953, 5.388, 22.729], [5.201, 4.094, 22.357], [10.364, 7.485, 17.348], [10.374, 10.083, 13.955], [10.454, 5.388, 22.734], [3.451, 5.39, 22.732], [3.452, 8.199, 22.784], [8.712, 0.092, 20.774], [1.704, 5.342, 20.774], [10.453, 0.137, 22.732], [6.172, 1.322, 14.004], [8.545, 3.499, 16.871], [8.702, 2.62, 20.972], [3.712, 6.486, 19.107], [0.122, 9.35, 18.208], [1.731, 7.161, 16.72], [1.701, 7.87, 20.973], [0.968, 6.604, 12.876], [3.581, 7.512, 17.333], [3.45, 6.76, 21.259], [6.949, 6.759, 21.26], [1.702, 9.344, 22.359], [10.182, 6.599, 19.147], [7.075, 1.275, 19.125], [3.248, 9.244, 18.471], [5.206, 0.096, 20.773], [10.453, 2.948, 22.781], [8.702, 9.343, 22.359], [6.95, 2.949, 22.783], [1.704, 2.62, 20.97], [1.704, 4.094, 22.359], [1.688, 0.086, 18.697], [3.454, 2.948, 22.783], [6.995, 9.265, 19.31], [5.209, 5.118, 18.616], [6.95, 1.51, 21.258], [10.394, 1.192, 19.091], [10.012, 7.735, 15.335], [8.705, 4.094, 22.358], [5.115, 10.195, 18.752], [6.999, 4.077, 18.768], [6.88, 2.479, 17.452], [10.453, 1.507, 21.257], [5.202, 5.345, 20.773], [4.829, 3.33, 17.735], [7.04, 5.872, 14.727], [1.508, 8.43, 14.183], [4.059, 0.862, 15.004], [5.545, 8.452, 17.548], [9.087, 5.977, 16.945], [5.177, 4.838, 14.68], [8.332, 9.141, 14.682], [8.097, 0.996, 13.667], [2.286, 4.508, 13.566], [9.128, 5.458, 14.663]]}, "structure_after_r2SCAN": {"cell_angstrom": [10.5, 10.5, 28.0], "elements": "O O O O O Si Si O Si Si Si Si O O O O O O Si O O O Si O Si Si O Si Si O O O O O O Si O O O O Si O O O O Si Si Si O O O Si Si Si O O O O O O O Si O O O Si O O Si Si O O Hf O O O Hf Hf O O O O Hf O O Hf O O Hf O Hf O O O Hf O O O O O Hf Hf O O O O O O O Hf O O O O O O O Hf Hf Hf Hf O O O O O Hf O O Hf Hf O O Hf Hf O O Hf Hf O Hf Hf O O O Nd O O O Nd Nd O O Nd", "tags": "0001110111010010110000111011001110100011000101001010110000100111100011111221121121211121112222111222211222222112111211222111222222121121121112211111111111", "positions_angstrom": [[0.65, 7.372, 8.667], [7.923, 1.244, 8.895], [8.606, 9.774, 5.882], [1.6, 1.843, 13.94], [8.838, 7.455, 12.982], [6.278, 6.595, 9.781], [7.054, 9.508, 6.325], [7.034, 6.873, 11.128], [8.211, 2.814, 9.252], [8.643, 6.944, 11.508], [3.577, 5.791, 7.257], [4.594, 9.51, 14.418], [9.646, 9.429, 8.19], [1.666, 3.479, 5.33], [9.218, 7.95, 10.372], [0.365, 2.667, 7.429], [1.063, 4.366, 11.198], [3.17, 5.843, 11.374], [6.63, 6.561, 7.06], [2.725, 1.775, 6.952], [2.504, 6.864, 6.658], [7.392, 6.573, 8.505], [2.143, 3.206, 14.604], [0.912, 3.644, 15.584], [5.654, 3.7, 10.954], [6.426, 0.661, 8.633], [5.499, 0.395, 9.901], [9.98, 4.016, 11.356], [10.016, 9.482, 6.622], [9.395, 3.806, 5.558], [5.376, 1.186, 12.337], [9.559, 3.122, 10.062], [3.064, 0.465, 10.956], [0.58, 0.2, 6.439], [4.426, 2.724, 10.527], [1.262, 1.297, 7.442], [8.175, 3.65, 7.871], [7.003, 2.709, 5.631], [7.019, 3.246, 10.25], [4.78, 7.312, 9.747], [0.353, 3.848, 6.282], [1.536, 0.612, 8.87], [5.041, 6.431, 7.349], [0.489, 1.068, 11.321], [3.737, 4.37, 6.512], [7.381, 7.926, 18.094], [5.783, 1.675, 5.941], [3.136, 2.977, 5.947], [9.753, 3.31, 12.794], [4.432, 2.27, 5.214], [3.538, 3.159, 15.437], [7.929, 3.869, 6.284], [3.831, 5.968, 9.951], [1.547, 0.254, 10.438], [6.676, 9.743, 7.898], [6.801, 7.912, 6.155], [5.627, 1.62, 7.575], [6.175, 0.134, 5.499], [9.163, 5.422, 11.31], [0.434, 5.36, 6.899], [0.163, 8.031, 6.205], [10.349, 8.554, 9.416], [0.973, 9.227, 10.384], [5.745, 4.138, 12.446], [5.178, 5.79, 16.733], [0.928, 6.899, 7.111], [2.892, 5.455, 8.689], [7.207, 5.324, 6.174], [4.526, 1.136, 10.976], [1.934, 5.212, 12.268], [5.341, 5.089, 9.948], [4.013, 8.46, 15.504], [10.725, 2.365, 17.147], [2.162, -0.046, 20.676], [10.906, 8.06, 22.686], [7.353, 6.475, 18.822], [9.187, 10.226, 18.564], [3.909, 1.371, 21.16], [3.704, 9.189, 13.142], [10.898, 3.631, 18.56], [7.411, 0.001, 22.631], [2.144, 1.222, 17.004], [10.907, 6.619, 21.163], [8.68, 8.426, 17.23], [6.261, 9.554, 14.27], [9.344, 4.816, 18.551], [5.658, 7.734, 20.872], [5.917, 0.655, 17.087], [10.38, 1.238, 13.162], [9.14, 0.836, 16.914], [5.659, 9.207, 22.261], [9.17, 5.206, 20.677], [3.908, 0.002, 22.632], [9.155, 7.732, 20.875], [4.153, 1.729, 16.713], [3.965, 1.044, 18.903], [6.518, 2.559, 15.322], [7.405, 8.06, 22.689], [5.658, 2.485, 20.869], [7.41, 5.25, 22.632], [5.659, 3.957, 22.26], [10.765, 7.347, 17.27], [10.705, 9.904, 13.838], [10.911, 5.251, 22.636], [3.909, 5.252, 22.634], [3.909, 8.062, 22.687], [9.17, -0.046, 20.677], [2.161, 5.204, 20.677], [10.911, -0.0, 22.634], [6.423, 1.085, 13.984], [8.987, 3.335, 16.806], [9.159, 2.483, 20.874], [4.15, 6.355, 19.02], [0.547, 9.209, 18.129], [2.112, 7.044, 16.598], [2.158, 7.732, 20.876], [1.124, 6.357, 13.021], [3.972, 7.345, 17.244], [3.907, 6.622, 21.162], [7.406, 6.621, 21.163], [2.159, 9.207, 22.262], [10.627, 6.458, 19.057], [7.537, 1.146, 19.021], [3.666, 9.11, 18.334], [5.663, -0.042, 20.676], [10.911, 2.81, 22.684], [9.159, 9.206, 22.262], [7.407, 2.811, 22.685], [2.162, 2.482, 20.872], [2.161, 3.956, 22.261], [2.115, -0.056, 18.604], [3.911, 2.81, 22.686], [7.429, 9.123, 19.204], [5.648, 4.983, 18.529], [7.408, 1.373, 21.161], [10.832, 1.057, 18.991], [10.361, 7.601, 15.265], [9.162, 3.956, 22.261], [5.54, 10.042, 18.659], [7.427, 3.94, 18.672], [7.313, 2.342, 17.369], [10.91, 1.369, 21.16], [5.66, 5.207, 20.675], [5.257, 3.196, 17.633], [7.49, 5.636, 14.752], [1.82, 8.248, 14.159], [4.448, 0.584, 14.963], [5.948, 8.306, 17.45], [9.535, 5.816, 16.872], [5.616, 4.656, 14.69], [8.682, 9.0, 14.63], [8.375, 0.794, 13.678], [2.583, 4.271, 13.421], [9.606, 5.375, 14.61]]}, "notes_on_the_results": {"known_limit": "Where our DFT code holds a lanthanide's 4f shell in the core, it uses pslibrary's PAW files with an added f projector. That projector was set by agreement with VASP, so a repeat in VASP isn't wholly independent. "}, "run_times": ["melt and quench of 2 cells with the learned potential PET-MAD, 64 runs (154 atoms): 2,499 to 5,071 s each on 4 vCPUs (AMD EPYC, Intel Xeon).", "r²SCAN relaxation in our DFT code, 127 runs (154 atoms): 107 to 627 s each on 16 vCPUs (AMD EPYC, Intel Xeon).", "HSE06 single point in our DFT code, 4 runs (154 atoms): 523 to 857 s each on 16 vCPUs (AMD EPYC, Intel Xeon)."]}